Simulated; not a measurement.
{"formula": "Pb6In10S21", "space_group": "C2/m", "property": "electric field gradients and quadrupole couplings", "method": {"name": "r²SCAN", "program": "dft", "known_error": "In our tests on 74 crystals, 83 quadrupole couplings of various elements lay typically 10% from the measured ones, and within 25% four times in five, though small ones can be far off."}, "notes": ["The gradients are for atoms at rest. Vzz is the tensor's principal value of largest size. A coupling is the size of eQVzz/h, for the isotope's tabulated quadrupole moment Q (Stone, IAEA, INDC(NDS)-0833, 2021). A site's number counts its element's sites in the structure's order.", "Spin–orbit coupling is left out, which can move the gradients at and beside Pb and In. In our tests it moved some heavy elements' by next to nothing, and Bi's in Bi₂Se₃ by over half.", "We haven't compared a gradient at Pb1, Pb2 and Pb3 with measurement, so the known error doesn't cover it."], "caution": "Some of these results are doubtful; see the notes after them.", "structure": {"cell": {"a": 27.788, "b": 3.878, "c": 15.84, "beta": 95.57}, "sites": [["Pb", "4i", 0.0491, 0, 0.4283], ["Pb", "4i", 0.0753, 0, 0.7053], ["Pb", "4i", 0.1361, 0, 0.2407], ["In", "4i", 0.1, 0, 0.9809], ["In", "4i", 0.2151, 0, 0.6913], ["In", "4i", 0.2639, 0, 0.108], ["In", "4i", 0.3122, 0, 0.5161], ["In", "4i", 0.4866, 0, 0.8721], ["S", "2a", 0, 0, 0], ["S", "4i", 0.0263, 0, 0.2351], ["S", "4i", 0.1509, 0, 0.5637], ["S", "4i", 0.1955, 0, 0.9751], ["S", "4i", 0.2361, 0, 0.4021], ["S", "4i", 0.2811, 0, 0.8128], ["S", "4i", 0.3271, 0, 0.2398], ["S", "4i", 0.3817, 0, 0.6336], ["S", "4i", 0.3981, 0, 0.905], ["S", "4i", 0.4215, 0, 0.126], ["S", "4i", 0.4657, 0, 0.4052]], "relaxed_in": "r²SCAN", "starting_structure": "a measured one from the Crystallography Open Database"}, "values": {"sites": {"Pb1": {"Vzz_1e21_V_per_m2": 13.0, "asymmetry": 0.18}, "Pb2": {"Vzz_1e21_V_per_m2": 24.1, "asymmetry": 0.29}, "Pb3": {"Vzz_1e21_V_per_m2": 13.1, "asymmetry": 0.22}, "In1": {"Vzz_1e21_V_per_m2": 6.66, "asymmetry": 0.51, "Vzz_axis": "towards a neighbouring S", "isotope": "115In", "quadrupole_coupling_size_MHz": 124, "highest_NQR_line_MHz": 20.3}, "In2": {"Vzz_1e21_V_per_m2": -9.38, "asymmetry": 0.8, "Vzz_axis": "towards a neighbouring S", "isotope": "115In", "quadrupole_coupling_size_MHz": 175, "highest_NQR_line_MHz": 27.6}, "In3": {"Vzz_1e21_V_per_m2": -2.37, "asymmetry": 0.85, "Vzz_axis": "at 19° to its shortest bond (to S)", "isotope": "115In", "quadrupole_coupling_size_MHz": 44.3, "highest_NQR_line_MHz": 6.93}, "In4": {"Vzz_1e21_V_per_m2": -4.5, "asymmetry": 0.97, "isotope": "115In", "quadrupole_coupling_size_MHz": 84.0, "highest_NQR_line_MHz": 12.9}, "In5": {"Vzz_1e21_V_per_m2": -7.7, "asymmetry": 0.4, "Vzz_axis": "along a (towards a neighbouring S)", "isotope": "115In", "quadrupole_coupling_size_MHz": 144, "highest_NQR_line_MHz": 23.6}, "S1": {"Vzz_1e21_V_per_m2": -0.75, "asymmetry": 1.0, "isotope": "33S", "quadrupole_coupling_size_MHz": 1.26, "highest_NQR_line_MHz": 0.73}, "S2": {"Vzz_1e21_V_per_m2": -2.37, "asymmetry": 0.4, "isotope": "33S", "quadrupole_coupling_size_MHz": 3.98, "highest_NQR_line_MHz": 2.04}, "S3": {"Vzz_1e21_V_per_m2": -2.13, "asymmetry": 0.84, "isotope": "33S", "quadrupole_coupling_size_MHz": 3.58, "highest_NQR_line_MHz": 1.99}, "S4": {"Vzz_1e21_V_per_m2": 3.71, "asymmetry": 0.09, "isotope": "33S", "quadrupole_coupling_size_MHz": 6.23, "highest_NQR_line_MHz": 3.12}, "S5": {"Vzz_1e21_V_per_m2": 1.83, "asymmetry": 0.48, "isotope": "33S", "quadrupole_coupling_size_MHz": 3.07, "highest_NQR_line_MHz": 1.59}, "S6": {"Vzz_1e21_V_per_m2": 2.7, "asymmetry": 0.94, "isotope": "33S", "quadrupole_coupling_size_MHz": 4.53, "highest_NQR_line_MHz": 2.58}, "S7": {"Vzz_1e21_V_per_m2": -3.19, "asymmetry": 0.35, "isotope": "33S", "quadrupole_coupling_size_MHz": 5.35, "highest_NQR_line_MHz": 2.73}, "S8": {"Vzz_1e21_V_per_m2": 2.13, "asymmetry": 0.99, "isotope": "33S", "quadrupole_coupling_size_MHz": 3.58, "highest_NQR_line_MHz": 2.06}, "S9": {"Vzz_1e21_V_per_m2": -3.81, "asymmetry": 0.24, "isotope": "33S", "quadrupole_coupling_size_MHz": 6.4, "highest_NQR_line_MHz": 3.23}, "S10": {"Vzz_1e21_V_per_m2": -5.19, "asymmetry": 0.07, "isotope": "33S", "quadrupole_coupling_size_MHz": 8.71, "highest_NQR_line_MHz": 4.36}, "S11": {"Vzz_1e21_V_per_m2": -4.54, "asymmetry": 0.25, "isotope": "33S", "quadrupole_coupling_size_MHz": 7.62, "highest_NQR_line_MHz": 3.85}}}, "ground_state": {"method": "r²SCAN", "program": "dft", "energy_above_hull_meV_per_atom": 2, "magnetic_order": "none"}, "notes_on_the_results": {"notes": ["By Löwdin's projections, In1's p orbital along the axis of Vzz holds 0.48 electrons, and the two across it 0.51 each on average; In2's p orbital along the axis of Vzz holds 0.54 electrons, and the two across it 0.50 each on average; In5's p orbital along the axis of Vzz holds 0.54 electrons, and the two across it 0.51 each on average. These counts move charge from anions to cations, so they compare only between sites with like neighbours, and to about 0.03 electron. In our tests an imbalance of under 0.2 electron followed the gradient poorly.", "Where the asymmetry is near 1, Vzz's sign and axis say little.", "The remaining notes are on the crystal's structure and ground state.", "Spin–orbit coupling narrows the gap in r²SCAN little, if at all. In our tests on such compounds of Pb, Bi or Po, that gap was typically 20 to 30% narrower than HSE06's, which may itself be too wide."]}, "run_times": {"this_property": ["r²SCAN single point with electric field gradients (37 atoms, 60 k-points): 40 s on 16 vCPUs (Intel Xeon).", "r²SCAN single point (37 atoms, 60 k-points): 44 s on 16 vCPUs (Intel Xeon).", "Together these used 22 vCPU-minutes."]}}